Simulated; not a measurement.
{"property": "capture of carriers at a defect's level", "host": "monoclinic ZrO₂", "formula": "ZrO2", "space_group": "P2_1/c", "defect": "Be on a site of Zr", "symbol": "Be_Zr", "level": "(-1/-2)", "series": ["Capture at the levels of Be_Zr in monoclinic ZrO₂", "Capture at the (-1/-2) level of Be_Zr in monoclinic ZrO₂, alone and with a neighbouring defect", "Capture at the (-1/-2) level of defects on a site of Zr in monoclinic ZrO₂", "Capture at the (-1/-2) level of Be on a cation's site, in several hosts"], "method": "Every value is calculated by DFT, and not measured, in our plane-wave PAW DFT code. Each is under its method's name: the screened hybrid HSE06; DD-r²SCAN, which is r²SCAN with a share of 1/ε∞ = 0.206 of unscreened exact exchange; the middle-range hybrid HISS; or plain r²SCAN, whose gap is too narrow. The cell has 144 sites, on r²SCAN's lattice, with one mean-value k-point and smooth cutoffs centred on 510 eV (HSE06 and HISS) and 540 eV (DD-r²SCAN and r²SCAN). Each charge's start came from a search of many sites, shapes and spins in r²SCAN and HSE06. HSE06 relaxed those starts. To find two states that a downhill path joins, one charge's structure is then given the other charge and relaxed. Each method relaxed both states at those spins, and followed each along the line through the minima, with closed shells kept unpolarised. Lower electronic states were searched for at both minima's structures, and not at the other points. The points take a looser SCF tolerance than the default, which moved a test's energy by under 0.2 meV. Where the carrier leaves its orbital on the defect, the difference of the two curves is extended as a straight line. Levels have Kumagai and Oba's correction (Phys. Rev. B 89, 195205), and count from that method's own band edges. The ions beyond the cell are added, as a second vibration that a point charge displaces, to the relaxation energies, Huang–Rhys factors, light, barriers and cross-sections. Cross-sections follow Alkauskas, Yan and Van de Walle (Phys. Rev. B 90, 075202), on each method's anharmonic curves. All take HSE06's electron–phonon coupling with the bands within 26 meV of the edge, uncorrected for the cell's charge, and a point charge's Sommerfeld factor at HSE06's harmonic mean mass. That analysis is by our own code. There is no spin–orbit coupling, dispersion term, vibrational entropy or narrowing of the gap by vibrations.", "lab_check": {"result": "This kind missed most of the marks that were set before it was compared with measurements. Only its levels passed. The figures are HSE06's, mostly for Si, Ge and GaN, and no gate oxide or silicon nitride was checked.", "levels": "Passed in HSE06 and DD-r²SCAN, and missed in the other two. 55 of 57 were found, and missed by 0.13 eV on average (10% of the gap), and by up to 0.67. DD-r²SCAN's missed by 0.13, HISS's by 0.18 and r²SCAN's by 0.28. Differences within a host missed by 0.14 eV, which is 90% of their mean size, though those over 0.2 eV had the right sign in 93% of pairs. The only three in oxides (Ga₂O₃ and ZnO) were all about 0.4 eV too shallow (34 to 71% of their depth). HSE06's gaps of GaN and AlN are 8% too narrow, and the other hybrids' 5 to 16% too wide. Oxides' gaps may be further off.", "relaxation_energies": "Missed. 20 were too large by 0.17 eV on average (53% of the measured mean), as an offset and not a factor, and the other hybrids' were larger still. In GaN about 0.07 eV of that comes from how the measured ones are defined. Changes within a host were good to 28%, and those over 0.1 eV had the right sign in 96% of pairs. Ten phonon energies were 37% too low, largely as they leave out the ions beyond the cell.", "light": "Missed. All 16 energies were too low, by 0.45 eV on average (17%; DD-r²SCAN's missed by 12% and HISS's by 11%) and by up to 1.3 in ZnO, though changes over 0.2 eV within a host all had the right sign. Ten widths in GaN were within 11% on average, but their order was unreliable.", "cross_sections": "Missed badly. 30 of 44 got a value. The 16 that release under three times their relaxation energy were off by a median factor of 10, and by up to 10⁵. The other 14 were off by a median factor of about 6,000, and by up to 10¹⁰ or more, nearly all too low, as were all 7 at attractive centres.", "barriers": "Missed. The cross-sections' own had a value for only 11, which missed by 0.02 eV on average, or as much as their size. Of the 16 classical barriers on the curves, 8 were under 0.1 eV, and the rest were 0.12 to 2.3 eV. So a high barrier or a small cross-section here doesn't show that the real capture is slow."}, "known_error": "A random sample, of 69 levels of 25 defects, was repeated in HSE06 in a cell about twice as large, at one k-point. In gaps over 2 eV the levels moved by 0.3% of the gap on average, the relaxation energies by 1.5% of their mean and the barriers by 5% of theirs. In narrower gaps those were 1.3%, 7% and 27%, the last mostly in a few cases. Cross-sections typically moved under twofold, but at worst by over 10⁵ (in Ge). By the later, fuller set of those repeats, about one in nine distances between the minima, and one in seven Huang–Rhys factors, moved by 10% or more. Searching 26 crossings in all coordinates changed their barriers by about 20% of their mean, and lowered 5 by over 0.1 eV. In a small cell, VASP's HSE06 repeated 172 sums of the two relaxation energies to 0.3% of their mean in the wider gaps, and to 0.5% in the narrower. In one more it ended in another electronic state, and was 55% higher. A barrier that rests on an extended curve is rough. Searching 47 defects again, with three times the random moves, found a state that was over 0.1 eV lower at 5 of their 154 stable charges (3%), all in oxides.", "definitions": "Q is the mass-weighted distance along the straight line from the higher charge's minimum (x = 0) to the lower's (x = 1). A charge's relaxation energy is its energy at the other's structure above its own minimum. Its phonon energy is from the cell's curvature along Q about that minimum, and its Huang–Rhys factor counts the phonons in its relaxation. A barrier on the curves is the least classical energy at which the two states meet, with the carrier at its band's edge. Tunnelling or a crossing off the line can make a real activation energy far lower, and a repulsive centre's field adds to it. Marcus's is (released − λ)²/4λ, for the mean relaxation energy λ, where the two are within twofold. A capture is inverted if it releases more than the final charge's relaxation energy. Light's energies are vertical ones, between the level and that band's edge. They're given where they lie in the gap and both charges keep the carrier on the defect, and don't show that it glows. A width is at half height, for a Gaussian. It takes one vibration along the line for all those in the cell, and so is narrower than they would give wherever soft and stiff ones both take part. A cross-section is for direct capture by many phonons alone, into one final structure, and is the coefficient over √(3kT/m), with the density-of-states mass. It leaves out capture through excited or hydrogen-like states, other vibrations, Auger capture and light, so a real one can be far larger. The carrier is taken to be in its band, though many oxides trap holes by themselves. A host's atom between the sites, with an empty site beside it, has sometimes just swung aside by about 1 Å, with its bonds whole. A small v is a vacancy.", "notes_with_values_in_HSE06_unless_they_name_another_method": ["In this host HSE06 traps a hole with no defect, about 0.18 eV from its band's edge. So a defect binds one only by as much as its level is deeper than that.", "Some of these results are doubtful; see the notes after them."], "band_gap_eV": {"HSE06": 5.29, "DD-r²SCAN": 6.01, "HISS": 6.14, "r²SCAN": 4.15}, "level_above_valence_band_eV": {"HSE06": 0.97, "DD-r²SCAN": 1.36, "HISS": 1.47, "r²SCAN": 0.31}, "distance_between_the_minima_u½Å": {"HSE06": 2.53, "DD-r²SCAN": 2.51, "HISS": 2.56, "r²SCAN": 2.26}, "longest_move_of_an_atom_Å": {"HSE06": 0.2, "DD-r²SCAN": 0.21, "HISS": 0.22, "r²SCAN": 0.17}, "part_of_each_relaxation_energy_from_ions_beyond_the_cell_eV": 0.27, "states": [{"charge": -1, "net_spin_μB": 1, "structure_in_HSE06": "One Be lies between the sites, with 3 O at 1.52 to 1.57 Å and 1 Zr at 2.60 Å. A 7-fold site of Zr is empty, 1.12 Å from the Be.", "relaxation_is_a_rough_one_from_an_extended_curve_in": "HSE06, DD-r²SCAN and r²SCAN", "relaxation_energy_eV": {"HSE06": 1.14, "DD-r²SCAN": 1.23, "HISS": 1.37, "r²SCAN": 0.72}, "phonon_energy_meV": {"HSE06": 36, "DD-r²SCAN": 37, "HISS": 38, "r²SCAN": 31}, "Huang_Rhys_factor": {"HSE06": 28.0, "DD-r²SCAN": 29.0, "HISS": 32.0, "r²SCAN": 17.0}}, {"charge": -2, "net_spin_μB": 0, "structure_in_HSE06": "A 7-fold site of Zr is empty, 1.10 Å from the Be.", "relaxation_energy_eV": {"HSE06": 1.53, "DD-r²SCAN": 1.5, "HISS": 1.57, "r²SCAN": 1.23}, "phonon_energy_meV": {"HSE06": 41, "DD-r²SCAN": 42, "HISS": 43, "r²SCAN": 40}, "Huang_Rhys_factor": {"HSE06": 34.0, "DD-r²SCAN": 33.0, "HISS": 34.0, "r²SCAN": 27.0}}], "electron_capture": {"reaction": "Be_Zr(-1) + e⁻ → Be_Zr(-2)", "centre": "repulsive", "energy_released_eV": {"HSE06": 4.32, "DD-r²SCAN": 4.65, "HISS": 4.67, "r²SCAN": 3.85}, "Marcus's_barrier_eV": {"HSE06": 1.66, "DD-r²SCAN": 1.98, "HISS": 1.74, "r²SCAN": 2.12}, "emitted_light_eV": {"HSE06": 2.79, "DD-r²SCAN": 3.15, "HISS": 3.1, "r²SCAN": 2.62}, "its_width_at_0_K_eV": {"HSE06": 0.66, "DD-r²SCAN": 0.65, "HISS": 0.65, "r²SCAN": 0.62}, "absorbed_light_that_frees_the_carrier_eV": {"HISS": 6.04}, "direct_multiphonon_cross_section_at_300_K_cm²": {"HSE06": "under 1e-24", "DD-r²SCAN": "under 1e-24", "HISS": "under 1e-24", "r²SCAN": "under 1e-24"}, "in_HSE06": {"coupling_eV_per_u½Å": 0.0071, "coupling_taken_at": "Be_Zr(-1)", "Sommerfeld_factor_at_300_K": 0.012}}, "hole_capture": {"reaction": "Be_Zr(-2) + h⁺ → Be_Zr(-1)", "centre": "attractive", "energy_released_eV": {"HSE06": 0.97, "DD-r²SCAN": 1.36, "HISS": 1.47, "r²SCAN": 0.31}, "barrier_rests_on_an_extended_curve_in": "HSE06, DD-r²SCAN, HISS and r²SCAN", "barrier_on_the_curves_eV": {"HSE06": 0.01, "DD-r²SCAN": 0.0, "HISS": 0.0, "r²SCAN": 0.07}, "Marcus's_barrier_eV": {"HSE06": 0.03, "DD-r²SCAN": 0.0, "HISS": 0.0, "r²SCAN": 0.11}, "emitted_light_eV": {"HISS": 0.09}, "absorbed_light_that_frees_the_carrier_eV": {"HSE06": 2.5, "DD-r²SCAN": 2.86, "HISS": 3.04, "r²SCAN": 1.53}, "doubts_on_the_cross_section": "A value over 1.3e-14 cm² passes what s-wave scattering allows at 300 K, so it only shows that the capture is very fast.", "direct_multiphonon_cross_section_at_300_K_cm²": {"HSE06": 5.1e-13, "DD-r²SCAN": 6e-13, "HISS": 6.5e-13, "r²SCAN": 6.3e-14}, "its_range_among_the_hybrids_in_decades": 0.1, "in_HSE06": {"coupling_eV_per_u½Å": 0.032, "coupling_taken_at": "Be_Zr(-1)", "Sommerfeld_factor_at_300_K": 26.0, "coefficient_at_300_K_cm³_per_s": 3.3e-06, "cross_section_cm²": {"150 K": 1.1e-12, "450 K": 3.1e-13}, "its_activation_energy_near_300_K_eV": -0.03}}, "agreement_between_methods": {"the_level_lies": {"in the gap's lower half": "HSE06, DD-r²SCAN, HISS and r²SCAN"}, "the_lower_barrier_on_the_curves_is": {"the hole's": "HSE06, DD-r²SCAN, HISS and r²SCAN"}, "the_electron's_capture_is": {"inverted": "HSE06, DD-r²SCAN, HISS and r²SCAN"}, "the_hole's_capture_is": {"not inverted": "HSE06 and r²SCAN", "inverted": "DD-r²SCAN and HISS"}, "range_of_λ_among_the_hybrids_as_percent_of_its_mean": 10}, "atoms_in_HSE06": {"orbital_that_takes_the_carrier": "By Löwdin's projections at x = 0.5 and one k-point, which can make like atoms differ, it has 53% on O4 (mostly p) and 27% on O9 (mostly p), and 6% on the half of the atoms that is furthest from the defect.", "bonds_and_near_distances_that_change_most_Å_from_-1_to_-2": ["O4–O9 2.19 → 2.48", "O4–Zr4 2.270 → 2.107", "O9–Zr5 2.164 → 2.024", "O10–Zr3 2.211 → 2.310", "O11–Zr2 2.141 → 2.216", "Zr4–O13 2.041 → 2.115", "Zr3–O12 2.047 → 2.112"], "columns": "atom | place at x = 0, in Å from the defect's middle | move to x = 1, in Å | moments at x = 0 and 1, in μB | Bader charges likewise", "nearest_atoms": ["Be1 | 0.51 -0.19 0.13 | -0.01 0.03 -0.01 | 0.00 0.00 | 1.75 1.75", "O1 | 0.72 -1.31 -0.87 | 0.00 0.01 0.00 | 0.00 0.00 | -1.49 -1.49", "O2 | 1.28 1.15 0.13 | 0.03 0.00 0.00 | 0.01 0.00 | -1.46 -1.46", "O3 | 0.35 -0.57 1.64 | -0.01 0.01 -0.01 | 0.00 0.00 | -1.47 -1.47", "O4 | -1.40 1.78 -1.67 | 0.13 0.01 -0.01 | 0.61 0.00 | -0.95 -1.33", "O5 | -2.23 -1.03 0.99 | 0.00 -0.01 0.00 | 0.00 0.00 | -1.35 -1.35", "O6 | -1.74 -0.99 -1.92 | -0.02 0.01 0.01 | 0.00 0.00 | -1.34 -1.35", "O7 | -1.76 1.89 1.17 | 0.01 -0.01 -0.01 | 0.01 0.00 | -1.33 -1.33", "Zr1 | 1.99 0.65 2.11 | 0.00 0.00 0.00 | 0.00 0.00 | 2.70 2.70", "O8 | 3.11 -0.96 0.84 | 0.00 0.00 0.00 | 0.00 0.00 | -1.39 -1.40", "Zr2 | -2.79 2.81 -0.44 | 0.07 -0.06 -0.11 | 0.00 0.00 | 2.73 2.73", "Zr3 | -2.30 0.52 -3.22 | 0.01 0.11 0.08 | 0.00 0.00 | 2.73 2.72", "Zr4 | -0.09 3.26 -2.79 | -0.03 -0.07 0.04 | 0.01 0.00 | 2.73 2.73", "O9 | -3.42 2.11 -2.44 | -0.19 -0.06 0.02 | 0.31 0.00 | -1.18 -1.34", "O10 | -1.19 -0.93 -4.46 | 0.00 0.01 0.01 | 0.00 0.00 | -1.39 -1.39", "O11 | -2.09 4.37 0.84 | 0.01 -0.02 -0.01 | 0.00 0.00 | -1.39 -1.39", "O12 | -4.07 -0.49 -3.50 | 0.01 -0.01 0.00 | 0.00 0.00 | -1.34 -1.34", "O13 | 1.12 4.75 -3.49 | -0.01 0.01 0.01 | 0.00 0.00 | -1.34 -1.35", "Zr5 | -5.23 3.26 -2.75 | 0.01 -0.03 0.01 | 0.02 0.00 | 2.72 2.72"]}, "curves_in_HSE06": {"columns": "x | Q in u½Å | the cell's energy in eV above its own minimum, of Be_Zr(-1) | of Be_Zr(-2). Brackets mark a point that the curve leaves out, as one charge's electrons are changing their state there or before it, and a dash one that wasn't obtained.", "points": ["-1.55 | -3.92 | 2.604 | (7.697)", "-1.15 | -2.91 | 1.407 | 5.649", "-0.76 | -1.93 | 0.609 | 3.847", "-0.38 | -0.97 | 0.149 | 2.383", "0.00 | 0.00 | 0.000 | 1.259", "0.25 | 0.63 | 0.060 | 0.714", "0.50 | 1.26 | 0.232 | 0.320", "0.75 | 1.90 | 0.497 | 0.081", "1.00 | 2.53 | (0.690) | 0.000", "1.33 | 3.36 | (0.841) | 0.145", "1.67 | 4.22 | (1.294) | 0.607", "2.01 | 5.08 | (2.079) | 1.408", "2.36 | 5.97 | (3.258) | 2.608"]}, "host_crystal": {"primitive_cell_Å": ["5.1534 0.0000 -0.0098", "0.0000 5.2249 0.0000", "-0.8617 0.0000 5.2606"], "supercell_matrix": [[-1, -2, -1], [1, -2, 1], [-2, 1, 1]], "nearest_image_Å": 12.5, "means_over_directions_in_r²SCAN": {"optical_permittivity": 4.86, "static_permittivity": 20.1, "mean_longitudinal_optical_phonon_meV": 87}, "masses_of_one_band_and_valley_in_HSE06": {"electron": {"density_of_states": 3.1, "harmonic_mean": 1.4}, "hole": {"density_of_states": 3.3, "harmonic_mean": 2.6}}}, "notes_on_the_results": {"notes_with_values_in_HSE06_unless_they_name_another_method": ["In Be_Zr(-1), Be has left its site.", "Be_Zr(-1) is never the lowest charge (a negative U), by at least 0.37 eV: 0 and -2 are equal at 1.34 eV from the valence band's edge.", "In Be_Zr(-2), Be has left its site."]}, "run_times": ["HSE06 relaxation and search for lower electronic states in our DFT code, 3 runs (144 atoms): 26 to 34 s each on one H100.", "HSE06 in our DFT code: both charges' relaxations, the points of both curves, and the searches for lower electronic states (144 atoms): 182 s on one H100.", "HSE06 relaxation of the perfect supercell, and band edges in the primitive cell, in our DFT code (144 atoms): 16 s on one H200.", "HSE06 electron–phonon couplings with the band edges in our DFT code (144 atoms): 89 s on one H100.", "DD-r²SCAN in our DFT code: both charges' relaxations, the points of both curves, and the searches for lower electronic states (144 atoms): 278 s on one H100.", "DD-r²SCAN relaxation of the perfect supercell, and band edges in the primitive cell, in our DFT code (144 atoms): 24 s on one H200.", "HISS in our DFT code: both charges' relaxations, the points of both curves, and the searches for lower electronic states (144 atoms): 222 s on one H100.", "HISS relaxation of the perfect supercell, and band edges in the primitive cell, in our DFT code (144 atoms): 33 s on one H200.", "r²SCAN in our DFT code: both charges' relaxations, the points of both curves, and the searches for lower electronic states (144 atoms): 959 s on 32 vCPUs (AMD EPYC 9755).", "r²SCAN relaxation of the perfect supercell, and band edges in the primitive cell, in our DFT code (144 atoms): 12 s on 32 vCPUs (AMD EPYC)."]}